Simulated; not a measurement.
{"material": "amorphous Nb₀.₆Ta₀.₄O₂.₅ on Ge", "family": "amorphous insulators on silicon, germanium and other cubic channels", "design": {"channel": "Ge", "host": "Nb", "guest": "Ta", "share": 0.4, "nitrogen": 0}, "what": "one periodic stack of amorphous Nb₀.₆Ta₀.₄O₂.₅ and Ge(001), with two interfaces", "formula": "Nb20Ta14Ge88O101", "method": "A stack is periodic, with two abrupt interfaces on Ge(001), and has no native oxide, interlayer, hydrogen or fixed charge. The insulator has just enough extra anions to take the electrons of the faces' cut bonds. The insulator was melted and quenched between the faces by the learned potential PET-MAD, with every mass set to 25 u, under restraints that keep the channel whole, its back bonds free of anions, the anions apart and the film unpolarised. Then r²SCAN relaxed it for up to about eight steps at one k-point, with the channel's inner planes held, and lined up the two sides by the potentials at their atoms. The insulator's edges are medians over 6 cells of the glass alone, which PET-MAD quenched and r²SCAN relaxed. They are from PBE0 with 1/ε∞ of exact exchange, in one snapshot of PET-MAD's zero-point and 300 K vibrations. The channel's edges are HSE06's at r²SCAN's lattice, with the valence edge raised as spin–orbit coupling raises r²SCAN's. The code is our DFT code, but for the channel's lattice and spin–orbit shift and the glass's ε∞, which are VASP's.", "check_against_measurements": {"summary": "This method failed its check, against internal photoemission from one group on 12 channels and photoemission from seven groups on silicon. Between channels, a change in the insulator's conduction edge over the channel's valence edge was 0.68 eV off (root mean square), where 0.5 was allowed and predicting no change gives 0.70. A change of insulator was 0.69 eV off for electrons, against 0.64, and 0.87 for holes, against 0.92. Without silica, both were about twice as far off as predicting no change. Against internal photoemission, the conduction edges of insulators other than silica lay 0.5 eV too low on silicon, on average, and 0.5 eV too high on germanium. Barriers for holes were 0.7 eV too high on average, and Al₂O₃'s and HfO₂'s on silicon 0.9 to 2.3 eV too high. Nine of the alloy channels weren't compared, SiGe among them. The channel's gap, which the barrier for electrons subtracts, is unchecked, as are the density, the permittivity and the bonds.", "properties": {}}, "caveats": ["The potential feels no long-range field, and it sets where the ions near the interface end up, and so the interface's dipole. Melting eight pairs again in r²SCAN moved their mean barriers by up to 0.7 eV, and the standard errors leave that out.", "A stack has a gap if r²SCAN gives it over 0.3 eV at its one k-point. The others are averaged in, and the mean is unsound if they are the majority.", "By our own rule, a cell is partly crystallised if its cations' strongest Bragg peak is over half a perfect crystal's. Glassy ones have 0.15 to 0.4 of it, and some lie between.", "The hybrid's gaps of these glasses can miss those of real films by about 2 eV either way. Silica's is 9.9 eV against a measured 8.9 (Afanas'ev and Stesmans, 2000)."], "this_stack": {"electron_barrier_ev": 0.971, "hole_barrier_ev": 3.466, "r2scan_gap_at_one_k_point_ev": 0.889}, "mean_of_all_stacks": {"electron_barrier_ev": 1.093, "hole_barrier_ev": 3.344, "percent_with_a_gap": 100.0}, "partly_crystallised": false, "strongest_bragg_peak_of_the_cations": 0.219, "mean_atom_of_the_channel_faces": {"bonds_to_insulator_anions": 2.188, "bonds_to_insulator_cations": 0.0, "bonds_along_the_face": 0.0, "share_with_under_four_bonds": 0.0}, "largest_force_left_ev_angstrom": 0.213, "quench_ps": 13.8, "structure_from_learned_potential": {"lattice_angstrom": [[11.361, 0.0, 0.0], [0.0, 11.361, 0.0], [0.0, 0.0, 35.598]], "sites_fractional": [["Ge", 0.9188, 0.9884, 0.4111], ["Ge", 0.2629, 0.2739, 0.3959], ["Ge", 0.9942, 0.4971, 0.388], ["Ge", 0.1879, 0.7064, 0.4011], ["Ge", 0.495, 0.9902, 0.3957], ["Ge", 0.7836, 0.301, 0.3972], ["Ge", 0.4721, 0.4765, 0.3961], ["Ge", 0.7632, 0.7516, 0.4015], ["Ge", 0.1286, 0.3747, 0.354], ["Ge", 0.3656, 0.1201, 0.3589], ["Ge", 0.0981, 0.8837, 0.3659], ["Ge", 0.3605, 0.6286, 0.3618], ["Ge", 0.6215, 0.3777, 0.3578], ["Ge", 0.87, 0.1314, 0.3608], ["Ge", 0.6344, 0.873, 0.3598], ["Ge", 0.8648, 0.6268, 0.3553], ["Ge", 0.0012, 0.2451, 0.3191], ["Ge", 0.2406, 0.9887, 0.3214], ["Ge", 0.9997, 0.7533, 0.3199], ["Ge", 0.253, 0.5035, 0.3176], ["Ge", 0.498, 0.2439, 0.3201], ["Ge", 0.7508, 0.0027, 0.3195], ["Ge", 0.4985, 0.7493, 0.3217], ["Ge", 0.7443, 0.499, 0.3177], ["Ge", 0.125, 0.125, 0.2792], ["Ge", 0.375, 0.375, 0.2792], ["Ge", 0.125, 0.625, 0.2792], ["Ge", 0.375, 0.875, 0.2792], ["Ge", 0.625, 0.125, 0.2792], ["Ge", 0.875, 0.375, 0.2792], ["Ge", 0.625, 0.625, 0.2792], ["Ge", 0.875, 0.875, 0.2792], ["Ge", 0.0, 0.0, 0.2394], ["Ge", 0.25, 0.25, 0.2394], ["Ge", 0.0, 0.5, 0.2394], ["Ge", 0.25, 0.75, 0.2394], ["Ge", 0.5, 0.0, 0.2394], ["Ge", 0.75, 0.25, 0.2394], ["Ge", 0.5, 0.5, 0.2394], ["Ge", 0.75, 0.75, 0.2394], ["Ge", 0.125, 0.375, 0.1995], ["Ge", 0.375, 0.125, 0.1995], ["Ge", 0.125, 0.875, 0.1995], ["Ge", 0.375, 0.625, 0.1995], ["Ge", 0.625, 0.375, 0.1995], ["Ge", 0.875, 0.125, 0.1995], ["Ge", 0.625, 0.875, 0.1995], ["Ge", 0.875, 0.625, 0.1995], ["Ge", 0.0, 0.25, 0.1596], ["Ge", 0.25, 0.0, 0.1596], ["Ge", 0.0, 0.75, 0.1596], ["Ge", 0.25, 0.5, 0.1596], ["Ge", 0.5, 0.25, 0.1596], ["Ge", 0.75, 0.0, 0.1596], ["Ge", 0.5, 0.75, 0.1596], ["Ge", 0.75, 0.5, 0.1596], ["Ge", 0.125, 0.125, 0.1197], ["Ge", 0.375, 0.375, 0.1197], ["Ge", 0.125, 0.625, 0.1197], ["Ge", 0.375, 0.875, 0.1197], ["Ge", 0.625, 0.125, 0.1197], ["Ge", 0.875, 0.375, 0.1197], ["Ge", 0.625, 0.625, 0.1197], ["Ge", 0.875, 0.875, 0.1197], ["Ge", 0.0011, 0.9979, 0.0787], ["Ge", 0.2483, 0.2501, 0.0773], ["Ge", 0.9994, 0.4978, 0.0787], ["Ge", 0.2412, 0.763, 0.0811], ["Ge", 0.4994, 0.996, 0.0791], ["Ge", 0.7548, 0.249, 0.0802], ["Ge", 0.4959, 0.5034, 0.0803], ["Ge", 0.7514, 0.7523, 0.08], ["Ge", 0.1293, 0.3835, 0.0361], ["Ge", 0.376, 0.1185, 0.0389], ["Ge", 0.1458, 0.901, 0.0375], ["Ge", 0.3739, 0.644, 0.0441], ["Ge", 0.6271, 0.3761, 0.0442], ["Ge", 0.8847, 0.1335, 0.0389], ["Ge", 0.6302, 0.8789, 0.0396], ["Ge", 0.8792, 0.6315, 0.0409], ["Ge", 0.0304, 0.2336, 0.9948], ["Ge", 0.2751, 0.0577, 0.9789], ["Ge", 0.0299, 0.7456, 0.0066], ["Ge", 0.2361, 0.5469, 0.0033], ["Ge", 0.5012, 0.2578, 0.0038], ["Ge", 0.7287, 0.0352, 0.0029], ["Ge", 0.5201, 0.7347, 0.0015], ["Ge", 0.7286, 0.5198, 0.0066], ["O", 0.6139, 0.5271, 0.895], ["Nb", 0.959, 0.3228, 0.6727], ["O", 0.4233, 0.6348, 0.8566], ["O", 0.2622, 0.9717, 0.4455], ["O", 0.7078, 0.0841, 0.8368], ["O", 0.5007, 0.3343, 0.5633], ["Nb", 0.5098, 0.4995, 0.8562], ["Ta", 0.1044, 0.1601, 0.7614], ["O", 0.965, 0.7954, 0.9641], ["O", 0.5103, 0.7743, 0.9533], ["O", 0.5209, 0.1697, 0.8767], ["O", 0.8727, 0.9787, 0.6983], ["O", 0.2222, 0.2111, 0.6549], ["O", 0.5463, 0.5203, 0.4375], ["Ta", 0.2833, 0.4268, 0.7752], ["O", 0.3545, 0.3413, 0.9969], ["Nb", 0.3587, 0.8337, 0.4652], ["O", 0.7753, 0.7785, 0.8139], ["O", 0.5936, 0.3521, 0.8382], ["O", 0.6122, 0.1268, 0.985], ["O", 0.8399, 0.3967, 0.7033], ["Nb", 0.6263, 0.8138, 0.9164], ["Ta", 0.6786, 0.117, 0.4623], ["O", 0.3808, 0.1118, 0.945], ["O", 0.0058, 0.1781, 0.8018], ["O", 0.762, 0.4663, 0.9617], ["O", 0.921, 0.6511, 0.7144], ["O", 0.3208, 0.5426, 0.9596], ["O", 0.636, 0.3668, 0.7556], ["O", 0.7874, 0.2805, 0.8138], ["O", 0.0018, 0.2059, 0.7172], ["O", 0.835, 0.5038, 0.7754], ["O", 0.0305, 0.8188, 0.8896], ["O", 0.66, 0.0535, 0.6812], ["Nb", 0.1701, 0.9239, 0.9014], ["O", 0.714, 0.5646, 0.6729], ["Nb", 0.7153, 0.4164, 0.7975], ["O", 0.1978, 0.2935, 0.7553], ["O", 0.2168, 0.0382, 0.8691], ["O", 0.8528, 0.3772, 0.6296], ["Ta", 0.5946, 0.6158, 0.4774], ["O", 0.5133, 0.2991, 0.9521], ["Nb", 0.3023, 0.0566, 0.5338], ["O", 0.0228, 0.018, 0.9211], ["O", 0.7105, 0.5661, 0.5132], ["O", 0.79, 0.0185, 0.4436], ["O", 0.4243, 0.0613, 0.6407], ["O", 0.3158, 0.154, 0.4935], ["Nb", 0.7087, 0.438, 0.6417], ["O", 0.9396, 0.4814, 0.9155], ["O", 0.6377, 0.132, 0.7493], ["O", 0.6246, 0.5649, 0.815], ["O", 0.6676, 0.6401, 0.7428], ["O", 0.2575, 0.7518, 0.817], ["Ta", 0.7367, 0.0088, 0.7325], ["O", 0.698, 0.3179, 0.5345], ["O", 0.0692, 0.3277, 0.8727], ["Nb", 0.512, 0.2468, 0.7492], ["Nb", 0.6446, 0.7318, 0.7845], ["Nb", 0.3324, 0.1044, 0.8284], ["O", 0.8951, 0.3997, 0.413], ["O", 0.2872, 0.2502, 0.8493], ["Nb", 0.1595, 0.6178, 0.8188], ["O", 0.227, 0.935, 0.9513], ["O", 0.4994, 0.5176, 0.5126], ["O", 0.7816, 0.3806, 0.8825], ["Ta", 0.5432, 0.1333, 0.9281], ["O", 0.1336, 0.0524, 0.5139], ["Ta", 0.5865, 0.196, 0.5572], ["Nb", 0.8081, 0.5559, 0.722], ["O", 0.9685, 0.1633, 0.6493], ["O", 0.8429, 0.0455, 0.7704], ["O", 0.4905, 0.7452, 0.4843], ["Nb", 0.9005, 0.7735, 0.8502], ["O", 0.5434, 0.0735, 0.4366], ["O", 0.4189, 0.965, 0.8356], ["O", 0.699, 0.195, 0.9165], ["Nb", 0.1668, 0.0887, 0.4642], ["Ta", 0.397, 0.7979, 0.8439], ["Ta", 0.911, 0.9066, 0.9303], ["O", 0.0226, 0.0366, 0.4434], ["Ta", 0.6172, 0.457, 0.545], ["O", 0.2336, 0.0854, 0.5827], ["O", 0.629, 0.1532, 0.6054], ["O", 0.0768, 0.4139, 0.6694], ["O", 0.434, 0.1835, 0.7905], ["O", 0.6002, 0.6027, 0.9973], ["O", 0.1229, 0.6384, 0.9861], ["O", 0.2967, 0.824, 0.8865], ["O", 0.4927, 0.7682, 0.7964], ["O", 0.1784, 0.2303, 0.4349], ["O", 0.3982, 0.4189, 0.8913], ["O", 0.4135, 0.3894, 0.7449], ["Nb", 0.7782, 0.5384, 0.9137], ["O", 0.8429, 0.6394, 0.8716], ["O", 0.0911, 0.5896, 0.4149], ["O", 0.7999, 0.9764, 0.9626], ["O", 0.25, 0.726, 0.4484], ["O", 0.1506, 0.4361, 0.8152], ["O", 0.4405, 0.8633, 0.4197], ["O", 0.7975, 0.8653, 0.8921], ["O", 0.8766, 0.1825, 0.8712], ["O", 0.467, 0.1911, 0.7019], ["O", 0.5593, 0.796, 0.8712], ["O", 0.9348, 0.9478, 0.8352], ["O", 0.6081, 0.3159, 0.6576], ["O", 0.1105, 0.0237, 0.7303], ["O", 0.3746, 0.3677, 0.4138], ["Nb", 0.9374, 0.3191, 0.9023], ["O", 0.9574, 0.2626, 0.9517], ["Ta", 0.2552, 0.0767, 0.6349], ["O", 0.2262, 0.5775, 0.7673], ["O", 0.7018, 0.701, 0.4439], ["O", 0.6581, 0.105, 0.5136], ["O", 0.593, 0.9751, 0.9245], ["O", 0.0139, 0.6915, 0.8185], ["Ta", 0.6894, 0.2283, 0.8642], ["Nb", 0.3558, 0.389, 0.9453], ["Nb", 0.8723, 0.0887, 0.823], ["O", 0.2239, 0.0762, 0.7919], ["O", 0.7328, 0.6909, 0.9339], ["O", 0.3318, 0.9026, 0.5142], ["O", 0.7223, 0.2621, 0.4426], ["O", 0.1477, 0.1464, 0.9784], ["O", 0.8926, 0.8352, 0.4128], ["O", 0.3685, 0.4426, 0.8205], ["Nb", 0.2262, 0.3946, 0.8667], ["O", 0.4575, 0.0936, 0.5519], ["O", 0.1327, 0.979, 0.6554], ["O", 0.2169, 0.3468, 0.923], ["Ta", 0.5578, 0.15, 0.6572], ["Ta", 0.0131, 0.0535, 0.6862], ["O", 0.1948, 0.5667, 0.8679], ["O", 0.6505, 0.5029, 0.5955], ["O", 0.6691, 0.8739, 0.7505]]}, "structure_after_r2scan": {"lattice_angstrom": [[11.361, 0.0, 0.0], [0.0, 11.361, 0.0], [0.0, 0.0, 35.598]], "sites_fractional": [["Ge", 0.9279, 0.9845, 0.4083], ["Ge", 0.264, 0.2753, 0.3951], ["Ge", 0.9933, 0.4976, 0.388], ["Ge", 0.1861, 0.7046, 0.4005], ["Ge", 0.4926, 0.9919, 0.3945], ["Ge", 0.7836, 0.3035, 0.3978], ["Ge", 0.4713, 0.4758, 0.3937], ["Ge", 0.7623, 0.7558, 0.4007], ["Ge", 0.127, 0.3751, 0.3538], ["Ge", 0.3625, 0.1197, 0.3586], ["Ge", 0.0982, 0.8816, 0.3666], ["Ge", 0.3585, 0.6289, 0.3617], ["Ge", 0.6227, 0.3775, 0.3575], ["Ge", 0.8679, 0.133, 0.3616], ["Ge", 0.6324, 0.8751, 0.3595], ["Ge", 0.8627, 0.6267, 0.3555], ["Ge", 0.9997, 0.2443, 0.3187], ["Ge", 0.238, 0.9871, 0.3207], ["Ge", 0.9992, 0.753, 0.3197], ["Ge", 0.2525, 0.503, 0.3171], ["Ge", 0.4982, 0.243, 0.3197], ["Ge", 0.7508, 0.0037, 0.3191], ["Ge", 0.4973, 0.7487, 0.3211], ["Ge", 0.7447, 0.4984, 0.3169], ["Ge", 0.125, 0.125, 0.2792], ["Ge", 0.375, 0.375, 0.2792], ["Ge", 0.125, 0.625, 0.2792], ["Ge", 0.375, 0.875, 0.2792], ["Ge", 0.625, 0.125, 0.2792], ["Ge", 0.875, 0.375, 0.2792], ["Ge", 0.625, 0.625, 0.2792], ["Ge", 0.875, 0.875, 0.2792], ["Ge", 0.0, 0.0, 0.2394], ["Ge", 0.25, 0.25, 0.2394], ["Ge", 0.0, 0.5, 0.2394], ["Ge", 0.25, 0.75, 0.2394], ["Ge", 0.5, 0.0, 0.2394], ["Ge", 0.75, 0.25, 0.2394], ["Ge", 0.5, 0.5, 0.2394], ["Ge", 0.75, 0.75, 0.2394], ["Ge", 0.125, 0.375, 0.1995], ["Ge", 0.375, 0.125, 0.1995], ["Ge", 0.125, 0.875, 0.1995], ["Ge", 0.375, 0.625, 0.1995], ["Ge", 0.625, 0.375, 0.1995], ["Ge", 0.875, 0.125, 0.1995], ["Ge", 0.625, 0.875, 0.1995], ["Ge", 0.875, 0.625, 0.1995], ["Ge", 0.0, 0.25, 0.1596], ["Ge", 0.25, 0.0, 0.1596], ["Ge", 0.0, 0.75, 0.1596], ["Ge", 0.25, 0.5, 0.1596], ["Ge", 0.5, 0.25, 0.1596], ["Ge", 0.75, 0.0, 0.1596], ["Ge", 0.5, 0.75, 0.1596], ["Ge", 0.75, 0.5, 0.1596], ["Ge", 0.125, 0.125, 0.1197], ["Ge", 0.375, 0.375, 0.1197], ["Ge", 0.125, 0.625, 0.1197], ["Ge", 0.375, 0.875, 0.1197], ["Ge", 0.625, 0.125, 0.1197], ["Ge", 0.875, 0.375, 0.1197], ["Ge", 0.625, 0.625, 0.1197], ["Ge", 0.875, 0.875, 0.1197], ["Ge", 0.0055, 0.9943, 0.0785], ["Ge", 0.2506, 0.2484, 0.0775], ["Ge", 0.0003, 0.4979, 0.0792], ["Ge", 0.2443, 0.7601, 0.0808], ["Ge", 0.5013, 0.9945, 0.0799], ["Ge", 0.7585, 0.2453, 0.0801], ["Ge", 0.4994, 0.5017, 0.0807], ["Ge", 0.754, 0.7505, 0.0806], ["Ge", 0.1318, 0.3834, 0.0369], ["Ge", 0.3841, 0.1206, 0.0389], ["Ge", 0.1564, 0.9042, 0.037], ["Ge", 0.379, 0.641, 0.0438], ["Ge", 0.6356, 0.3786, 0.0447], ["Ge", 0.8892, 0.129, 0.0376], ["Ge", 0.6344, 0.8797, 0.0408], ["Ge", 0.8846, 0.6344, 0.0408], ["Ge", 0.0359, 0.2365, 0.9957], ["Ge", 0.2878, 0.0737, 0.9782], ["Ge", 0.04, 0.7469, 0.0088], ["Ge", 0.2409, 0.5423, 0.0041], ["Ge", 0.5125, 0.26, 0.0055], ["Ge", 0.734, 0.0283, 0.0019], ["Ge", 0.528, 0.7359, 0.0031], ["Ge", 0.7345, 0.5239, 0.0077], ["O", 0.6283, 0.538, 0.895], ["Nb", 0.9648, 0.3277, 0.6674], ["O", 0.4398, 0.6432, 0.8552], ["O", 0.2539, 0.9708, 0.4451], ["O", 0.7241, 0.0996, 0.8357], ["O", 0.5015, 0.3229, 0.562], ["Nb", 0.5209, 0.5046, 0.8576], ["Ta", 0.1109, 0.1723, 0.7563], ["O", 0.9785, 0.7969, 0.9653], ["O", 0.5302, 0.784, 0.9552], ["O", 0.5395, 0.1905, 0.8772], ["O", 0.8896, 0.9883, 0.6976], ["O", 0.1982, 0.1747, 0.6626], ["O", 0.5497, 0.5197, 0.4345], ["Ta", 0.3008, 0.4328, 0.7738], ["O", 0.3616, 0.3352, 0.9973], ["Nb", 0.3544, 0.8335, 0.4645], ["O", 0.7889, 0.7808, 0.812], ["O", 0.6121, 0.3653, 0.8383], ["O", 0.6212, 0.1274, 0.9849], ["O", 0.8723, 0.4145, 0.7034], ["Nb", 0.642, 0.8303, 0.9188], ["Ta", 0.6808, 0.1141, 0.4601], ["O", 0.3885, 0.1421, 0.9447], ["O", 0.0181, 0.1893, 0.7985], ["O", 0.7704, 0.4743, 0.9621], ["O", 0.9079, 0.675, 0.7095], ["O", 0.3188, 0.5265, 0.9597], ["O", 0.651, 0.3673, 0.7548], ["O", 0.806, 0.2997, 0.8149], ["O", 0.0109, 0.2169, 0.7133], ["O", 0.8398, 0.5226, 0.7727], ["O", 0.038, 0.8261, 0.8899], ["O", 0.667, 0.0512, 0.6801], ["Nb", 0.1776, 0.9343, 0.9011], ["O", 0.7081, 0.5552, 0.6707], ["Nb", 0.7277, 0.4285, 0.7959], ["O", 0.2119, 0.3009, 0.7534], ["O", 0.2177, 0.0466, 0.8676], ["O", 0.8441, 0.381, 0.6282], ["Ta", 0.5919, 0.6151, 0.4747], ["O", 0.5318, 0.3109, 0.9544], ["Nb", 0.3005, 0.0554, 0.5329], ["O", 0.0287, 0.0188, 0.9254], ["O", 0.7045, 0.5628, 0.5113], ["O", 0.7904, 0.0179, 0.4402], ["O", 0.4245, 0.0555, 0.642], ["O", 0.3261, 0.1461, 0.4924], ["Nb", 0.6969, 0.4384, 0.6362], ["O", 0.9525, 0.4928, 0.9179], ["O", 0.649, 0.1337, 0.7473], ["O", 0.6352, 0.5738, 0.8141], ["O", 0.6634, 0.6416, 0.7404], ["O", 0.2764, 0.7573, 0.816], ["Ta", 0.7529, 0.0116, 0.7309], ["O", 0.6963, 0.3108, 0.5315], ["O", 0.0764, 0.3522, 0.8699], ["Nb", 0.525, 0.248, 0.7475], ["Nb", 0.656, 0.7332, 0.7828], ["Nb", 0.3331, 0.1103, 0.8247], ["O", 0.8959, 0.4008, 0.4139], ["O", 0.2947, 0.2566, 0.846], ["Nb", 0.1764, 0.6255, 0.8166], ["O", 0.2457, 0.9524, 0.9489], ["O", 0.4955, 0.5048, 0.508], ["O", 0.7965, 0.3885, 0.885], ["Ta", 0.5585, 0.1497, 0.9281], ["O", 0.1343, 0.0636, 0.5143], ["Ta", 0.5881, 0.1847, 0.5553], ["Nb", 0.8094, 0.5654, 0.7183], ["O", 0.9631, 0.1663, 0.6461], ["O", 0.8526, 0.055, 0.77], ["O", 0.4829, 0.7381, 0.4835], ["Nb", 0.9096, 0.7799, 0.8489], ["O", 0.5445, 0.077, 0.434], ["O", 0.423, 0.9756, 0.8356], ["O", 0.7177, 0.1994, 0.9168], ["Nb", 0.164, 0.0921, 0.4633], ["Ta", 0.4113, 0.8076, 0.8449], ["Ta", 0.9213, 0.9012, 0.9304], ["O", 0.0198, 0.0412, 0.4439], ["Ta", 0.6116, 0.4487, 0.5407], ["O", 0.2349, 0.0901, 0.5841], ["O", 0.6343, 0.1432, 0.6039], ["O", 0.087, 0.4067, 0.6568], ["O", 0.4417, 0.1868, 0.7881], ["O", 0.6057, 0.6039, 0.9971], ["O", 0.1303, 0.6378, 0.9879], ["O", 0.303, 0.833, 0.8853], ["O", 0.5119, 0.7844, 0.7977], ["O", 0.1833, 0.2339, 0.4355], ["O", 0.4087, 0.4263, 0.8919], ["O", 0.4298, 0.3941, 0.7434], ["Nb", 0.7909, 0.5497, 0.9154], ["O", 0.8573, 0.6461, 0.8713], ["O", 0.0904, 0.5885, 0.4152], ["O", 0.79, 0.9555, 0.9604], ["O", 0.2473, 0.7252, 0.448], ["O", 0.1665, 0.4449, 0.8129], ["O", 0.4377, 0.8682, 0.4204], ["O", 0.8082, 0.8708, 0.8898], ["O", 0.8962, 0.1928, 0.8706], ["O", 0.4773, 0.1913, 0.7009], ["O", 0.5661, 0.807, 0.8751], ["O", 0.9476, 0.9578, 0.8346], ["O", 0.6078, 0.3111, 0.6544], ["O", 0.1215, 0.0334, 0.7264], ["O", 0.3762, 0.3677, 0.413], ["Nb", 0.9526, 0.3317, 0.9028], ["O", 0.9697, 0.2712, 0.9515], ["Ta", 0.2554, 0.0603, 0.6346], ["O", 0.2465, 0.5847, 0.7656], ["O", 0.6977, 0.706, 0.4433], ["O", 0.6536, 0.0959, 0.5115], ["O", 0.5896, 0.9886, 0.923], ["O", 0.0312, 0.7007, 0.8187], ["Ta", 0.7074, 0.2405, 0.8644], ["Nb", 0.3615, 0.3745, 0.9459], ["Nb", 0.8895, 0.1004, 0.8223], ["O", 0.2271, 0.0798, 0.7886], ["O", 0.7525, 0.7024, 0.9349], ["O", 0.328, 0.9014, 0.5141], ["O", 0.7234, 0.263, 0.4431], ["O", 0.1581, 0.1576, 0.9791], ["O", 0.8942, 0.8321, 0.4131], ["O", 0.3857, 0.4483, 0.8194], ["Nb", 0.2389, 0.402, 0.8655], ["O", 0.4552, 0.0871, 0.5537], ["O", 0.1312, 0.9588, 0.6506], ["O", 0.2259, 0.3397, 0.919], ["Ta", 0.563, 0.1429, 0.6552], ["Ta", 0.0291, 0.0597, 0.6812], ["O", 0.2137, 0.5738, 0.8658], ["O", 0.64, 0.505, 0.591], ["O", 0.69, 0.8746, 0.7484]]}, "definitions": "The barrier for holes is the channel's valence edge less the insulator's, and that for electrons is the insulator's conduction edge less the channel's. By our own rule, the glass's valence edge passes over one filled level for every 20 anions, which in oxides usually puts it 0.2 to 0.7 eV under the highest, and with nitrogen can put it further. Its conduction edge passes over up to as many empty levels that are spread over fewer than ten atoms.", "run_times": ["r²SCAN and HSE06 on the channel's crystal in our DFT code (8 atoms): 44 s on 16 vCPUs (Intel Xeon).", "melt, quench and vibrations of the glass with PET-MAD, 6 runs (98 atoms): 1,903 to 2,252 s each on 4 vCPUs (AMD EPYC).", "r²SCAN relaxation of the glass in our DFT code, 6 runs (98 atoms): 242 to 1,054 s each on 16 vCPUs (AMD EPYC, Intel Xeon).", "levels of the glass in our DFT code, once with HSE06 and twice with dielectric-dependent PBE0, 6 runs (98 atoms): 221 to 472 s each on 16 vCPUs (AMD EPYC, Intel Xeon).", "melt and quench of the insulator on the channel with PET-MAD, 10 runs (223 atoms): 529 to 1,405 s each on 16 vCPUs (AMD EPYC, Intel Xeon).", "r²SCAN relaxation of the stack in our DFT code, 10 runs (223 atoms): 254 to 591 s each on 16 vCPUs (AMD EPYC, Intel Xeon)."]}